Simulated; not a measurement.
{"material": "P6₃/mmc C(0001) on I4₁md TaP(001)", "family": "joints between two conductors", "design": {"substrate": "TaP", "film": "C P6_3/mmc", "fit": 1}, "method": "One abrupt interface between two stoichiometric slabs in vacuum, at 0 K, with the film strained to the substrate. Indices are on the axes of each space group's standard setting. Each crystal was relaxed beforehand in r²SCAN+rVV10 in VASP. The learned potential PET-MAD ranked its faces and endings, and with D3 chose the arrangement, and but for magnetic metals and some other magnets set the film's thinning and inner displacements and each slab's far face, which DFT holds as they are. On earlier builds of our DFT code (PAW, 480 eV, dipole correction), r²SCAN+rVV10 first relaxed up to 6 Å on each side of the interface, and the same atoms of each slab alone, for up to three pairs of endings. The reported pair is the one that then had the highest work of separation less the cost of its two cuts, which is the potential's less what the bare slabs gain in DFT. The (001) of TaP is cut with its metal outermost. Wherever its bare slab's outer plane isn't yet wholly of P, the method starts that slab again with its outer bilayer slid and turned over, so that each Ta lies over an atom of P in the next bilayer, and each P over one of Ta. The film is then joined to the substrate again. PET-MAD, with D3, tries 48 placings of the two relaxed slabs as rigid bodies, and r²SCAN+rVV10 relaxes the best. That cell ends 0.49 J/m² below the first, so it's reported, and its positions from the learned potential are that placing's. In the reported joined cell, TaP's outer plane is wholly of P. The other bare slab is the search's own, and may not be its lowest.", "check_against_measurements": {"summary": "The works were compared with published values for 30 pairs. The 6 pairs of solid elements, whose values rest on estimated surface energies, were 0.27 J/m² off (root mean square), but the 24 of a metal on a carbide, nitride or boride, mostly measured as liquid drops and then raised by 28% (the median by which the solid metals' calculated surface energies exceed their liquids' measured surface tensions), were 1.3 J/m² too high on average, and their differences hardly beat predicting none (1.15 against 1.26 J/m²). The work functions of 41 faces, nearly all of elements, were 0.31 eV off, and 0.11 eV too low on average. Works between other compounds, and the distance, are unchecked. About a fifth of the library was added after this comparison: most of its magnets, ordered alloys and semimetals, every crystal of over 24 atoms, and those with Pr, Nd or a noble gas.", "properties": {"work of separation": {"bar": "missed, with an error in a change of 1.18 J/m², against a bar of 0.45 and 1.44 for predicting no change", "least_change_taken_as_resolved": "1.45 J/m²"}, "contact potential": {"bar": "missed, with an error in a change of 0.41 eV, against a bar of 0.30 and 0.82 for predicting no change", "least_change_taken_as_resolved": "0.45 eV"}}}, "warnings": ["Nothing tests how far the two crystals would react in time, or whether this interface could be grown. Other faces, endings or oxygen contents can give very different values."], "caution": "Some of these results are doubtful; see the notes after them.", "substrate": {"formula": "TaP", "space_group": "I4_1md", "lattice_lengths_A": [3.318, 3.318, 11.35], "face": "(001)", "cells_in_the_ending": 1, "outer_planes_before_relaxing": "Ta, P at 0.9 Å, Ta at 2.8 Å", "on_the_relaxed_bare_face": "each element's outermost atom lies at a depth of 0.0 Å for P and 0.9 Å for Ta", "bare_work_function_eV": 4.44}, "film": {"formula": "C", "space_group": "P6_3/mmc", "lattice_lengths_A": [2.456, 2.456, 6.64], "face": "(0001)", "cells_in_the_ending": 1, "outer_planes_before_relaxing": "C₂, C₂ at 3.3 Å", "note": "The lattice lengths are the unstrained crystal's, and the bare levels the strained film's.", "bare_work_function_eV": 4.2}, "fit": "15 cells of C(0001) on 7 of TaP(001), with [1-210] along [2-10], in 77.0 Å² and 190 atoms; the film is strained by +1.1% and −2.7% in the plane and +0.1% along its normal", "values": {"work_of_separation_J_per_m2": 0.42, "shortest_distance_across_A": 3.36, "contact_potential_eV": -0.23}, "standard_errors": {"contact_potential_eV": 0.11}, "definitions": {"work_of_separation_J_per_m2": "The energy to part the interface into two relaxed slabs, with the film still strained.", "shortest_distance_across_A": "The shortest distance between an atom of the substrate and one of the film.", "contact_potential_eV": "The film's work function less the substrate's, on the bare faces that join.", "standard_errors": "Rough allowances for a field in a slab, charge in r²SCAN's bands or a semimetal's gap on the k-mesh. They aren't statistical, and leave out the method's own error."}, "search": ["the learned potential PET-MAD, with D3's dispersion, relaxed 32 placings, and has a work of separation of 1.21 J/m² for the first joined cell, against its own bare slabs", "TaP ends, before relaxing and in one cell of its face, in Ta, P at 0.9 Å, Ta at 2.8 Å", "C ends, before relaxing and in one cell of its face, in C₂, C₂ at 3.3 Å"], "other_endings": [], "bonding": "shortest distance across 3.36 Å (C–P, the film's atom first); contacts within 1.17 times their covalent radii and 0.7 Å of both atoms' shortest: none", "structure": {"cell_A": [[3.318, 6.635, 0.0], [-9.953, 3.318, 0.0], [0.0, 0.0, 40.32]], "symbols": "P Ta P Ta P Ta P Ta P Ta P Ta P Ta P Ta P Ta P Ta P Ta P Ta P Ta P Ta P Ta P Ta P Ta P Ta P Ta P Ta P Ta P Ta P Ta P Ta P Ta P Ta P Ta P Ta P Ta P Ta P Ta P Ta P Ta P Ta P Ta C C C C C C C C C C C C C C C C C C C C C C C C C C C C C C C C C C C C C C C C C C C C C C C C C C C C C C C C C C C C C C C C C C C C C C C C C C C C C C C C C C C C C C C C C C C C C C C C C C C C C C C C C C C C C C C C C C C C C C C C", "substrate_atoms": 70, "positions_from_the_learned_potential_A": [[-4.97, 4.96, 7.23], [-6.63, 3.3, 8.14], [-6.63, 4.97, 10.08], [-4.98, 3.31, 11.05], [-6.64, 3.32, 12.92], [-4.98, 4.98, 13.86], [-4.98, 3.32, 15.74], [-6.64, 4.98, 16.61], [-6.64, 8.29, 19.35], [1.66, 6.64, 18.44], [-4.97, 8.28, 7.23], [-6.63, 6.62, 8.14], [-6.63, 8.28, 10.08], [-4.98, 6.63, 11.05], [-6.64, 6.64, 12.92], [-4.98, 8.29, 13.86], [-4.98, 6.64, 15.74], [-6.64, 8.29, 16.61], [-3.32, 8.29, 19.35], [-4.98, 3.32, 18.44], [-1.66, 4.96, 7.23], [-3.31, 3.3, 8.14], [-3.32, 4.97, 10.08], [-1.66, 3.31, 11.05], [-3.32, 3.32, 12.92], [-1.66, 4.98, 13.86], [-1.66, 3.32, 15.74], [-3.32, 4.98, 16.61], [-0.0, 1.66, 19.35], [-1.66, 6.64, 18.44], [-1.66, 8.28, 7.23], [-3.31, 6.62, 8.14], [-3.32, 8.28, 10.08], [-1.66, 6.63, 11.05], [-3.32, 6.64, 12.92], [-1.66, 8.29, 13.86], [-1.66, 6.64, 15.74], [-3.32, 8.29, 16.61], [-0.0, 4.98, 19.35], [-1.66, 3.32, 18.44], [-8.29, 4.96, 7.23], [-6.63, 9.94, 8.14], [0.0, 1.65, 10.08], [-8.29, 3.31, 11.05], [0.0, 0.0, 12.92], [-8.29, 4.98, 13.86], [-8.29, 3.32, 15.74], [-0.0, 1.66, 16.61], [-3.32, 1.66, 19.35], [-4.98, 6.64, 18.44], [1.66, 4.96, 7.23], [0.01, 3.3, 8.14], [0.0, 4.97, 10.08], [-8.29, 6.63, 11.05], [-0.0, 3.32, 12.92], [1.66, 4.98, 13.86], [-8.29, 6.64, 15.74], [-0.0, 4.98, 16.61], [-6.64, 4.98, 19.35], [-8.29, 6.64, 18.44], [-1.66, 1.65, 7.23], [0.01, 6.62, 8.14], [-3.32, 1.65, 10.08], [1.66, 6.63, 11.05], [-0.0, 6.64, 12.92], [-1.66, 1.66, 13.86], [1.66, 6.64, 15.74], [-3.32, 1.66, 16.61], [-3.32, 4.98, 19.35], [-8.29, 3.32, 18.44], [-2.58, 0.94, 33.09], [-0.43, 6.76, 33.09], [-2.61, 0.94, 29.56], [0.78, 6.17, 29.56], [-2.58, 0.97, 26.16], [-0.44, 6.8, 26.17], [-2.61, 0.91, 22.76], [0.78, 6.14, 22.77], [-1.69, 7.35, 33.09], [-2.87, 6.54, 33.09], [-1.72, 7.35, 29.56], [-1.66, 5.95, 29.56], [-1.7, 7.39, 26.16], [-2.87, 6.58, 26.17], [-1.72, 7.32, 22.77], [-1.65, 5.92, 22.77], [-5.45, 9.12, 33.09], [-6.63, 8.31, 33.09], [-5.48, 9.12, 29.56], [-5.42, 7.72, 29.56], [-5.46, 9.15, 26.17], [-6.63, 8.35, 26.17], [-5.48, 9.1, 22.77], [-5.41, 7.7, 22.76], [2.07, 5.58, 33.09], [0.89, 4.77, 33.09], [2.04, 5.58, 29.56], [-7.85, 7.5, 29.56], [2.06, 5.62, 26.16], [0.89, 4.81, 26.16], [2.04, 5.56, 22.77], [-7.84, 7.47, 22.77], [-0.37, 5.36, 33.09], [-1.54, 4.55, 33.09], [-0.4, 5.36, 29.56], [-0.33, 3.96, 29.56], [-0.37, 5.4, 26.16], [-1.54, 4.59, 26.16], [-0.39, 5.33, 22.77], [-0.33, 3.93, 22.77], [-2.8, 5.14, 33.09], [-3.97, 4.33, 33.09], [-2.83, 5.14, 29.56], [-2.76, 3.74, 29.56], [-2.8, 5.18, 26.16], [-3.97, 4.37, 26.16], [-2.82, 5.11, 22.76], [-2.76, 3.71, 22.77], [-4.13, 7.13, 33.09], [-5.3, 6.32, 33.09], [-4.16, 7.13, 29.56], [-4.09, 5.73, 29.56], [-4.13, 7.16, 26.16], [-5.3, 6.36, 26.16], [-4.15, 7.11, 22.76], [-4.08, 5.71, 22.76], [-6.56, 6.91, 33.09], [-7.73, 6.1, 33.09], [-6.59, 6.91, 29.56], [-6.52, 5.51, 29.56], [-6.57, 6.94, 26.16], [-7.74, 6.14, 26.16], [-6.58, 6.88, 22.77], [-6.51, 5.48, 22.77], [0.96, 3.37, 33.09], [-0.21, 2.56, 33.09], [0.93, 3.37, 29.56], [-8.96, 5.28, 29.56], [0.95, 3.41, 26.16], [-0.21, 2.59, 26.16], [0.94, 3.34, 22.76], [-8.95, 5.26, 22.76], [-1.47, 3.15, 33.09], [-2.64, 2.34, 33.09], [-1.5, 3.15, 29.56], [-1.44, 1.75, 29.56], [-1.48, 3.18, 26.16], [-2.65, 2.38, 26.17], [-1.5, 3.12, 22.77], [-1.44, 1.72, 22.77], [-3.91, 2.93, 33.09], [-5.08, 2.12, 33.09], [-3.94, 2.93, 29.56], [-3.87, 1.52, 29.56], [-3.91, 2.96, 26.16], [-5.08, 2.15, 26.16], [-3.93, 2.9, 22.76], [-3.87, 1.5, 22.76], [-5.23, 4.92, 33.09], [-6.4, 4.11, 33.09], [-5.26, 4.92, 29.56], [-5.2, 3.51, 29.56], [-5.24, 4.95, 26.16], [-6.41, 4.14, 26.17], [-5.25, 4.9, 22.77], [-5.19, 3.49, 22.77], [-7.67, 4.7, 33.09], [-8.84, 3.89, 33.09], [-7.7, 4.7, 29.56], [-7.63, 3.29, 29.56], [-7.67, 4.73, 26.16], [-8.84, 3.92, 26.17], [-7.69, 4.68, 22.76], [-7.62, 3.27, 22.77], [-0.15, 1.16, 33.09], [2.0, 6.98, 33.09], [-0.18, 1.16, 29.56], [-6.74, 9.71, 29.56], [-0.15, 1.19, 26.16], [2.0, 7.02, 26.16], [-0.17, 1.13, 22.77], [-6.74, 9.68, 22.77], [-6.34, 2.71, 33.09], [-4.19, 8.53, 33.09], [-6.37, 2.71, 29.56], [-2.98, 7.94, 29.56], [-6.34, 2.74, 26.16], [-4.2, 8.57, 26.16], [-6.36, 2.69, 22.77], [-2.98, 7.92, 22.77]], "relaxed_positions_A": [[-4.97, 4.96, 7.23], [-6.63, 3.3, 8.14], [-6.63, 4.97, 10.08], [-4.98, 3.31, 11.05], [-6.64, 3.32, 12.92], [-4.98, 4.98, 13.86], [-4.98, 3.32, 15.74], [-6.64, 4.98, 16.62], [-6.64, 8.29, 19.34], [1.66, 6.63, 18.44], [-4.97, 8.28, 7.23], [-6.63, 6.62, 8.14], [-6.63, 8.28, 10.08], [-4.98, 6.63, 11.05], [-6.64, 6.64, 12.92], [-4.98, 8.29, 13.86], [-4.98, 6.63, 15.74], [-6.64, 8.29, 16.62], [-3.32, 8.29, 19.34], [-4.98, 3.32, 18.45], [-1.66, 4.96, 7.23], [-3.31, 3.3, 8.14], [-3.32, 4.97, 10.08], [-1.66, 3.31, 11.05], [-3.32, 3.32, 12.92], [-1.66, 4.98, 13.86], [-1.66, 3.32, 15.74], [-3.32, 4.98, 16.62], [0.0, 1.65, 19.35], [-1.66, 6.63, 18.45], [-1.66, 8.28, 7.23], [-3.31, 6.62, 8.14], [-3.32, 8.28, 10.08], [-1.66, 6.63, 11.05], [-3.32, 6.64, 12.92], [-1.66, 8.29, 13.86], [-1.66, 6.64, 15.74], [-3.32, 8.29, 16.62], [0.0, 4.98, 19.34], [-1.66, 3.32, 18.45], [-8.29, 4.96, 7.23], [-6.63, 9.94, 8.14], [0.0, 1.65, 10.08], [-8.29, 3.31, 11.05], [0.0, 0.0, 12.92], [-8.29, 4.98, 13.86], [-8.29, 3.32, 15.74], [0.0, 1.66, 16.62], [-3.32, 1.66, 19.34], [-4.98, 6.64, 18.44], [1.66, 4.96, 7.23], [0.01, 3.3, 8.14], [0.0, 4.97, 10.08], [-8.29, 6.63, 11.05], [0.0, 3.32, 12.92], [1.66, 4.98, 13.86], [-8.29, 6.64, 15.74], [-0.0, 4.98, 16.62], [-6.64, 4.98, 19.35], [-8.29, 6.63, 18.44], [-1.66, 1.65, 7.23], [0.01, 6.62, 8.14], [-3.32, 1.65, 10.08], [1.66, 6.63, 11.05], [0.0, 6.64, 12.92], [-1.66, 1.66, 13.86], [1.66, 6.64, 15.74], [-3.32, 1.66, 16.62], [-3.32, 4.98, 19.34], [-8.29, 3.32, 18.44], [-2.53, 0.91, 32.92], [-0.38, 6.73, 32.92], [-2.56, 0.91, 29.39], [0.83, 6.14, 29.39], [-2.6, 0.97, 26.04], [-0.45, 6.79, 26.04], [-2.59, 0.91, 22.68], [0.79, 6.15, 22.67], [-1.64, 7.32, 32.92], [-2.81, 6.51, 32.92], [-1.67, 7.32, 29.39], [-1.61, 5.92, 29.39], [-1.71, 7.38, 26.04], [-2.88, 6.57, 26.04], [-1.71, 7.33, 22.69], [-1.64, 5.93, 22.69], [-5.4, 9.09, 32.92], [-6.57, 8.28, 32.92], [-5.43, 9.09, 29.39], [-5.37, 7.69, 29.39], [-5.47, 9.15, 26.03], [-6.64, 8.34, 26.03], [-5.46, 9.1, 22.65], [-5.4, 7.7, 22.66], [2.12, 5.55, 32.92], [0.95, 4.74, 32.92], [2.09, 5.55, 29.39], [-7.8, 7.47, 29.39], [2.05, 5.61, 26.03], [0.88, 4.8, 26.03], [2.05, 5.56, 22.65], [-7.83, 7.48, 22.65], [-0.32, 5.33, 32.92], [-1.49, 4.52, 32.92], [-0.35, 5.33, 29.39], [-0.28, 3.93, 29.39], [-0.38, 5.39, 26.04], [-1.55, 4.58, 26.04], [-0.38, 5.34, 22.68], [-0.31, 3.93, 22.67], [-2.75, 5.11, 32.92], [-3.92, 4.3, 32.92], [-2.78, 5.11, 29.39], [-2.71, 3.71, 29.39], [-2.81, 5.17, 26.04], [-3.99, 4.36, 26.04], [-2.81, 5.12, 22.69], [-2.75, 3.71, 22.68], [-4.08, 7.1, 32.92], [-5.25, 6.29, 32.92], [-4.11, 7.1, 29.39], [-4.04, 5.7, 29.39], [-4.14, 7.16, 26.04], [-5.31, 6.35, 26.03], [-4.14, 7.11, 22.68], [-4.07, 5.71, 22.68], [-6.51, 6.88, 32.92], [-7.68, 6.07, 32.92], [-6.54, 6.88, 29.39], [-6.47, 5.48, 29.39], [-6.58, 6.94, 26.03], [-7.75, 6.13, 26.03], [-6.57, 6.89, 22.65], [-6.5, 5.49, 22.66], [1.01, 3.34, 32.92], [-0.16, 2.53, 32.92], [0.98, 3.34, 29.39], [-8.9, 5.26, 29.39], [0.95, 3.4, 26.03], [-0.22, 2.59, 26.03], [0.95, 3.35, 22.65], [-8.94, 5.26, 22.66], [-1.42, 3.12, 32.92], [-2.59, 2.31, 32.92], [-1.45, 3.12, 29.39], [-1.38, 1.72, 29.39], [-1.49, 3.18, 26.04], [-2.66, 2.37, 26.04], [-1.49, 3.13, 22.67], [-1.42, 1.72, 22.67], [-3.85, 2.9, 32.92], [-5.03, 2.09, 32.92], [-3.88, 2.9, 29.39], [-3.82, 1.5, 29.39], [-3.92, 2.96, 26.04], [-5.09, 2.15, 26.04], [-3.92, 2.91, 22.68], [-3.85, 1.5, 22.69], [-5.18, 4.89, 32.92], [-6.35, 4.08, 32.92], [-5.21, 4.89, 29.39], [-5.14, 3.49, 29.39], [-5.25, 4.95, 26.04], [-6.42, 4.14, 26.03], [-5.24, 4.9, 22.68], [-5.18, 3.5, 22.67], [-7.61, 4.67, 32.92], [-8.79, 3.86, 32.92], [-7.64, 4.67, 29.39], [-7.58, 3.27, 29.39], [-7.68, 4.73, 26.03], [-8.85, 3.92, 26.03], [-7.68, 4.68, 22.66], [-7.61, 3.28, 22.66], [-0.09, 1.13, 32.92], [2.05, 6.95, 32.92], [-0.12, 1.13, 29.39], [-6.69, 9.68, 29.39], [-0.16, 1.19, 26.03], [1.98, 7.02, 26.03], [-0.16, 1.13, 22.66], [-6.73, 9.69, 22.65], [-6.29, 2.68, 32.92], [-4.14, 8.5, 32.92], [-6.32, 2.68, 29.39], [-2.93, 7.91, 29.39], [-6.36, 2.74, 26.04], [-4.21, 8.56, 26.03], [-6.35, 2.69, 22.67], [-2.97, 7.92, 22.68]], "largest_force_eV_per_A": 0.245}, "notes_on_the_results": {"warnings": ["TaP has few states at its Fermi level, which its faces, strain or doping can therefore move, and it's calculated without spin–orbit coupling.", "C has few states at its Fermi level, which its faces, strain or doping can therefore move, and it's calculated without spin–orbit coupling. On this k-mesh its slab shows a gap of 0.21 eV, within which that level is unsure, and the standard errors allow half of it.", "The joined cell has rearranged, moving an atom of Ta in TaP by 2.0 Å, and another search could end elsewhere.", "Alone, the slab of TaP has rearranged, moving an atom of Ta by 2.0 Å, much as in the joined cell. Its bare levels are that slab's, and the work is measured against it.", "The new slab is one more start, and not a search of the face's reconstructions, and the second joined cell is one more placing. A lower joined cell would have a higher work, and could have another line-up and dipole. The comparison with measurements had each search's own bare slabs and joined cell, so it doesn't test a work that is found this way."]}, "run_times": ["structure search with the learned potential PET-MAD and D3 (190 atoms): 583 s on 16 vCPUs (Intel Xeon).", "r²SCAN+rVV10 relaxation of a slab in our DFT code, 3 runs (70 to 190 atoms): 142 to 1,102 s each on 16 vCPUs (AMD EPYC, Intel Xeon).", "r²SCAN+rVV10 single point of a slab in our DFT code (190 atoms): 319 s on 60 vCPUs (AMD EPYC).", "r²SCAN+rVV10 single point of a slab in our DFT code, 2 runs (70 to 120 atoms): 202 to 261 s each on 16 vCPUs (AMD EPYC, Intel Xeon).", "r²SCAN+rVV10 single point of a slab in our DFT code, 2 runs (190 atoms): 210 s each on 32 vCPUs (AMD EPYC).", "r²SCAN+rVV10 single point of a slab in our DFT code, 3 runs (70 to 120 atoms): 113 to 481 s each on 16 vCPUs (AMD EPYC, Intel Xeon).", "r²SCAN+rVV10 relaxation of a slab in our DFT code (70 atoms): 90 s on 8 vCPUs (AMD EPYC).", "search of a film's placings with the learned potential PET-MAD and D3 (190 atoms): 99 s on 16 vCPUs (Intel Xeon).", "r²SCAN+rVV10 relaxation of a slab in our DFT code (190 atoms): 211 s on 16 vCPUs (AMD EPYC)."]}